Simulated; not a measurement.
{"formula": "La3OsCl3", "space_group": "P2_1/m", "property": "Mössbauer parameters", "of": {"nucleus": "189Os"}, "method": {"name": "r²SCAN+rVV10", "program": "dft", "known_error": "These runs use's own PAW data, which differ from the ground state's."}, "notes": ["The parameters are for atoms at rest. Velocities are for the γ ray of 36.2 keV. The coupling is eQVzz, for the ground level's tabulated quadrupole moment Q of +860 mb (Stone, IAEA, INDC(NDS)-0833, 2021).", "The isomer shift is against a source of ¹⁸⁹Ir, from the density at the nucleus by a straight line that is fitted to the measured shifts of 5 sites. So few sites, none of them in an alloy, make the known error itself unsure, and three of them are complex ions, which we calculated in salts of our own choice. We haven't compared this nucleus's calculated couplings with measured ones.", "Spin–orbit coupling is left out, which can move the gradients at and beside Os. In our tests it moved some heavy elements' by next to nothing, and Bi's in Bi₂Se₃ by over half."], "caution": "The crystal's structure or ground state is in some doubt; see the notes after the results.", "values": {"sites": {"Os": {"isomer_shift_mm_per_s": -3.44, "quadrupole_coupling_mm_per_s": 18.71, "Vzz_1e21_V_per_m2": 26.3, "asymmetry": 0.64, "Vzz_axis": "towards a neighbouring La"}}}, "structure": {"cell": {"a": 8.721, "b": 4.244, "c": 11.643, "beta": 97.25}, "sites": [["La", "2e", 0.1, 0.25, 0.3869], ["La", "2e", 0.1506, 0.25, 0.8593], ["La", "2e", 0.6467, 0.25, 0.3627], ["Os", "2e", 0.1337, 0.25, 0.6375], ["Cl", "2e", 0.0895, 0.25, 0.1193], ["Cl", "2e", 0.6204, 0.25, 0.6225], ["Cl", "2e", 0.6178, 0.25, 0.1082]], "relaxed_in": "r²SCAN+rVV10", "starting_structure": "a calculated one from the Alexandria database"}, "ground_state": {"method": "r²SCAN+rVV10", "program": "dft", "energy_above_hull_meV_per_atom": 0, "magnetic_order": "none"}, "notes_on_the_results": {"notes": ["By Löwdin's projections in the DFT code, Os's d orbitals hold 7.19 electrons, and dxy + dx²−y² − (dxz + dyz)/2 − dz² is +0.12, with z along the axis of Vzz. These counts move charge from anions to cations, so they compare only between sites with like neighbours, and to about 0.03 electron. A positive imbalance makes Vzz more positive, but uneven p orbitals, which aren't counted, often outweigh it.", "The remaining notes are on the crystal's structure and ground state.", "The ground state's bands, in r²SCAN+rVV10, touch or overlap only slightly, and that functional can close a real gap."]}, "run_times": {"this_property": ["r²SCAN+rVV10 single point with electric field gradients (14 atoms, 448 k-points): 3.8 min on 4 vCPUs (Intel Xeon).", "r²SCAN+rVV10 single point with electric field gradients on a coarser k-mesh as a check (14 atoms, 216 k-points): 2.6 min on 4 vCPUs (Intel Xeon).", "r²SCAN+rVV10 single point (14 atoms, 216 k-points): 51 s on 16 vCPUs (Intel Xeon).", "Together these used 39 vCPU-minutes."]}}